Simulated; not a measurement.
{"title": "Be (adatom) + In (top layer) → Be (top layer) + In (adatom), on InP(110), with its path", "sort": "an adatom's exchange into the top layer", "process": "epitaxy on InP from the vapour, or its doping, pretreatment or contamination", "equation": "Be (adatom) + In (top layer) → Be (top layer) + In (adatom)", "surface": "InP(110): unreconstructed, and the face of cleavage rather than the usual one of growth. It is clean. Before the step it holds one adatom, in the lowest place that was found outside the top layer. The displaced atom ends wherever the lowest path that was found leaves it, which needn't be its own lowest place.", "series": [{"series": "an adatom's exchange into the top layer, as the dopant changes (its sublattice: cation sites; crystal: InP; face: (110); cover: none)", "what_changes": "the dopant", "here": "Be"}, {"series": "an adatom's exchange into the top layer, as the crystal changes (dopant: Be; its sublattice: cation sites; face: (110); cover: none)", "what_changes": "the crystal", "here": "InP"}], "method": {"slab": "The slab has 5 atomic layers, and was built at the bulk's r²SCAN+rVV10 lattice constants. Its lowest layer is held, as is the underside's ending of H. The top's reconstruction and cover were chosen, and weren't tested against others. For this record DFT relaxed all but the 24 held atoms of the slab's 73 (BeIn₃₀P₃₀H₁₂), in a periodic cell of 12.49 by 11.77 Å at 90° (1.47 nm²) that is 22.5 Å high.", "dft": "Plane-wave PAW DFT in our DFT code, with a cutoff of 510 eV (around which the plane waves fade out), a 2×2 mesh of k-points shifted from Γ by 0.5 and 0.5 of a step, Gaussian smearing of 0.02 eV and a dipole correction. Structures were converged on r²SCAN+rVV10's own forces, to 0.03 eV/Å unless a doubt says otherwise, by our optimiser, in which a learned potential only chooses the next point. Each energy is then a single point with a search for lower electronic states, magnetic ones included. The values in HSE06-D3(BJ), rev-vdW-DF2, RPBE and ωB97M-V are such single points on r²SCAN+rVV10's structures, and not those methods' own minima or saddles. RPBE has no dispersion term, so can put a state that dispersion binds, as it does a large adsorbed molecule, far too high.", "search": "Paths were searched with the potential PET-MAD (PET-MAD-S 1.6, learned from r²SCAN without spin), with D3(BJ) added. It relaxed 32 chains of images to 4 given ends, and found 31 paths, repeats included. 3 of the lowest paths were then tried in DFT. The record gives one that runs downhill from the gas if there is one, and otherwise the lowest, preferring those without side reactions. Each saddle has a negative curvature in DFT, and was followed down on both sides. A lower path, or another reaction altogether, may exist.", "zero_point_terms": "They are harmonic, from the vibrations of 6 atoms at and around the reacting bonds, with all the others held. Each is for r²SCAN+rVV10's own states, and needn't suit a method whose value is between others.", "warnings": "The optimiser's points go through the program's interface for dynamics, which can warn of a trajectory's energy whenever the search jumps to an unrelated structure. A real change of electronic state at a given structure shows against its single point, and is then listed as a doubt."}, "known_errors": ["This sort of step hasn't been checked against measurements. Where 17 of our saddles' energies from the gas were set against experiments, mostly for small molecules on silicon and metals, r²SCAN+rVV10 was off by 0.38 eV on average (70% of their mean size), and too low in 16. On the same structures the error was 0.30 eV (55%) in rev-vdW-DF2, 0.28 eV (51%) in RPBE.", "In 94 random steps of this kind, a second search with two to four times the tries found a path more than 0.1 eV lower, or one with no barrier, in 6, where barriers averaged 1.0 eV. Six slower ones hadn't ended, and neither search can find a mechanism that wasn't among its routes.", "On our structures, mostly of non-metals, VASP's single points repeated 133 of r²SCAN+rVV10's barriers to 0.008 eV on average (1% of their mean size), and 159 reaction energies to 0.012 eV (1%). A finer k-mesh moved such values by under 0.01 eV on average (under 1%), and by 0.17 eV at most.", "Energies are electronic ones, extrapolated to no smearing, with no zero-point, thermal or entropy terms and no spin–orbit coupling. They hold for this slab and coverage, and the slab's size wasn't varied for this case."], "reacting_bonds": {"site_and_mechanism": "the Be adatom takes a top In atom's place, and pushes it out onto the surface"}, "outcome": "Two saddles were found on the path.", "values": [{"quantity": "barrier", "definition": "The energy of saddle 2 less that of the surface before the step. It's the path's largest rise from a minimum to a later saddle.", "eV": {"r²SCAN+rVV10": 0.42, "HSE06-D3(BJ)": 0.43, "rev-vdW-DF2": 0.3, "RPBE": 0.3, "ωB97M-V": 0.59}, "agreement": "The slab's 4 methods with dispersion span 0.29 eV, or 69% of r²SCAN+rVV10's value.", "zero_point_term_to_add_eV": {"r²SCAN+rVV10": -0.02}}, {"quantity": "reverse barrier", "definition": "The energy of saddle 2 less that of the path's end. It's the largest such rise on the way back from the path's end.", "eV": {"r²SCAN+rVV10": 1.65, "HSE06-D3(BJ)": 1.75, "rev-vdW-DF2": 1.72, "RPBE": 1.74, "ωB97M-V": 1.8}, "agreement": "The slab's 4 methods with dispersion span 0.15 eV, or 9% of r²SCAN+rVV10's value.", "zero_point_term_to_add_eV": {"r²SCAN+rVV10": -0.02}}, {"quantity": "reaction energy", "definition": "The energy of the path's end less that of the surface before the step. It's negative where the step releases energy. The product is the minimum in which this path ends, and may not be the lowest.", "eV": {"r²SCAN+rVV10": -1.24, "HSE06-D3(BJ)": -1.32, "rev-vdW-DF2": -1.43, "RPBE": -1.44, "ωB97M-V": -1.21}, "agreement": "The slab's 4 methods with dispersion agree on the sign, and span 0.22 eV, or 18% of r²SCAN+rVV10's value. RPBE, without dispersion, has the same sign as r²SCAN+rVV10.", "zero_point_term_to_add_eV": {"r²SCAN+rVV10": 0.0}}, {"quantity": "reaction energy to the lowest product found", "definition": "The same equation's energy, to the lowest product of this equation alone that DFT met in its search for paths, relaxed again. This case's series take this value. In it In8 is bonded to P5, P4 and In2; Be73 is bonded to P20, P5 and P4.", "eV": {"r²SCAN+rVV10": -1.77, "HSE06-D3(BJ)": -1.81, "rev-vdW-DF2": -1.83, "RPBE": -1.85, "ωB97M-V": -1.63}, "agreement": "The slab's 4 methods with dispersion agree on the sign, and span 0.20 eV, or 11% of r²SCAN+rVV10's value. RPBE, without dispersion, has the same sign as r²SCAN+rVV10."}], "rate_constants": {"about": "log₁₀ of rates in s⁻¹ over one saddle at one site, by harmonic transition-state theory. Each takes its method's energies, and r²SCAN+rVV10's quantum vibrations of the atoms that the zero-point terms cover, with those under 50 cm⁻¹ raised to that. The spread is that of the methods with dispersion. It isn't the whole error, since tunnelling, other paths, anharmonic motion and the other atoms' entropy are left out. None is given where a barrier is too low for the theory, or from a molecule that the method binds by under 3kT. They haven't been checked against measurements, and aren't rates of growth or etching.", "tables": [{"of": "From the surface before the step over saddle 2.", "rates": [{"celsius": 400, "log10_per_second": {"r²SCAN+rVV10": 9.8, "HSE06-D3(BJ)": 9.7, "rev-vdW-DF2": 10.7, "RPBE": 10.7, "ωB97M-V": 8.5}, "spread_in_decades": 2.2}, {"celsius": 550, "log10_per_second": {"r²SCAN+rVV10": 10.3, "HSE06-D3(BJ)": 10.2, "rev-vdW-DF2": 11.1, "RPBE": 11.1, "ωB97M-V": 9.3}, "spread_in_decades": 1.8}, {"celsius": 700, "log10_per_second": {"r²SCAN+rVV10": 10.7, "HSE06-D3(BJ)": 10.6, "rev-vdW-DF2": 11.4, "RPBE": 11.3, "ωB97M-V": 9.8}, "spread_in_decades": 1.6}]}, {"of": "Backwards from the path's end over saddle 2.", "rates": [{"celsius": 400, "log10_per_second": {"r²SCAN+rVV10": 0.1, "HSE06-D3(BJ)": -0.7, "rev-vdW-DF2": -0.4, "RPBE": -0.6, "ωB97M-V": -1.0}, "spread_in_decades": 1.1}, {"celsius": 550, "log10_per_second": {"r²SCAN+rVV10": 2.4, "HSE06-D3(BJ)": 1.7, "rev-vdW-DF2": 1.9, "RPBE": 1.8, "ωB97M-V": 1.4}, "spread_in_decades": 1.0}, {"celsius": 700, "log10_per_second": {"r²SCAN+rVV10": 3.9, "HSE06-D3(BJ)": 3.4, "rev-vdW-DF2": 3.6, "RPBE": 3.5, "ωB97M-V": 3.1}, "spread_in_decades": 0.8}]}]}, "states": {"about": "All of these are r²SCAN+rVV10's, unless a key names another method. An atom's number is its place in the cell, and a bonded neighbour is any atom within about 1.3 times the sum of the covalent radii, which at a saddle can be a mere contact. Energies count from the surface before the step, with any arriving gas far away. An imaginary wavenumber is from DFT's curvature along a direction that the optimiser's model gave, so its size is a lower limit. A slab's gap and edges are those of the whole thin slab at its k-points, surface states and underside included, so they aren't the material's own. Those points omit Γ, so they can overstate even the slab's gap, and serve only to compare states. The dipole is the whole cell's, and is positive where its positive end is on top.", "in_order": [{"state": "the surface before the step", "is": "a minimum", "energy_eV": 0.0, "bonded_neighbours_Å": {"Be73": "P11 2.11, In8 2.46", "In8": "Be73 2.46, P5 2.60, P4 2.63, P20 2.64"}, "bader_charges_e": {"Be73": 1.07, "In8": 0.39}, "gap_eV": {"r²SCAN+rVV10": 1.67, "HSE06-D3(BJ)": 2.07}, "band_edges_from_the_vacuum_eV": {"r²SCAN+rVV10": {"highest_filled": -5.25, "lowest_empty": -3.58}, "HSE06-D3(BJ)": {"highest_filled": -5.44, "lowest_empty": -3.37}}, "dipole_e_Å": 0.07}, {"state": "the path's start", "is": "a minimum", "energy_eV": 0.0}, {"state": "saddle 1", "is": "a saddle", "energy_eV": 0.07, "imaginary_wavenumber_per_cm": 69, "bonded_neighbours_Å": {"Be73": "P11 2.15, P20 2.53, In8 2.38", "In8": "Be73 2.38, P4 2.59, P5 2.61, P20 2.80"}, "bader_charges_e": {"Be73": 1.42, "In8": 0.13}, "gap_eV": {"r²SCAN+rVV10": 1.4, "HSE06-D3(BJ)": 1.76}, "dipole_e_Å": -0.04, "other_bonds_since_the_reactants": "P20–Be73 formed"}, {"state": "intermediate 1", "is": "a minimum", "energy_eV": 0.06, "other_bonds_since_the_reactants": "P20–Be73 formed"}, {"state": "saddle 2", "is": "a saddle", "energy_eV": 0.42, "imaginary_wavenumber_per_cm": 140, "bonded_neighbours_Å": {"Be73": "P20 2.17, P11 2.34, In8 2.36", "In8": "Be73 2.36, P4 2.53, P5 2.74, P20 3.07"}, "bader_charges_e": {"Be73": 1.51, "In8": 0.18}, "gap_eV": {"r²SCAN+rVV10": 1.41, "HSE06-D3(BJ)": 1.75}, "dipole_e_Å": 0.0, "other_bonds_since_the_reactants": "P20–Be73 formed"}, {"state": "the path's end", "is": "a minimum", "energy_eV": -1.24, "bonded_neighbours_Å": {"Be73": "P20 2.17, P4 2.17, P5 2.17", "In8": "P11 3.01, P10 3.01, P20 3.13"}, "bader_charges_e": {"Be73": 1.59, "In8": 0.6}, "gap_eV": {"r²SCAN+rVV10": 1.75, "HSE06-D3(BJ)": 2.17}, "dipole_e_Å": 0.16, "other_bonds_since_the_reactants": "P4–Be73, P5–Be73, In8–P10, In8–P11 and P20–Be73 formed, and P4–In8, P5–In8, In8–Be73 and P11–Be73 parted"}]}, "structures": {"about": "Positions in Å of the reacting groups and the atoms that hold them, with the vacuum along +z. The slab is periodic in its plane, so two bonded atoms may be printed a cell apart. The minima and saddles are r²SCAN+rVV10's.", "the path's start": "P4 2.26 4.37 16.06; P5 6.24 4.20 16.01; In8 4.33 5.98 15.91; P10 2.02 9.95 15.95; P11 6.09 10.01 15.78; P20 4.14 7.20 13.58; Be73 5.19 8.22 16.42", "saddle 1": "P4 2.18 4.25 16.07; P5 6.24 4.11 16.03; In8 4.26 5.80 16.08; P10 2.00 9.97 15.96; P11 6.03 9.93 15.74; P20 4.19 7.25 13.69; Be73 4.99 8.06 15.94", "saddle 2": "P4 1.92 4.08 16.11; P5 6.05 4.67 15.87; In8 3.65 5.91 16.34; P10 1.98 9.92 15.97; P11 6.09 9.63 15.74; P20 4.21 7.27 13.64; Be73 5.25 7.45 15.54", "the path's end": "P4 2.37 4.41 15.84; P5 5.95 4.41 15.84; In8 4.17 8.00 16.80; P10 2.14 10.03 15.88; P11 6.18 10.03 15.88; P20 4.16 7.13 13.79; Be73 4.16 5.42 15.13"}, "run_times": ["relaxations with the learned potential PET-MAD and D3(BJ), 6 runs (73 atoms): 32 to 104 s each on 8 vCPUs (AMD EPYC, Intel Xeon).", "r²SCAN+rVV10 relaxation in our DFT code, with the learned potential PET-MAD choosing the steps, 8 runs (73 atoms): 34 to 214 s each on 16 vCPUs (AMD EPYC, Intel Xeon).", "r²SCAN+rVV10 single point in our DFT code, with a search for lower electronic states, 20 runs (73 atoms): 77 to 226 s each on 16 vCPUs (AMD EPYC, Intel Xeon).", "search for the step's paths with the learned potential PET-MAD and D3(BJ), 2 runs (73 atoms): 2,742 to 3,143 s each on 16 vCPUs (AMD EPYC, Intel Xeon).", "r²SCAN+rVV10 search for saddles and their ends in our DFT code, with the learned potential PET-MAD choosing the steps, 2 runs (73 atoms): 1,918 to 1,962 s each on 16 vCPUs (AMD EPYC).", "rev-vdW-DF2 single point in our DFT code, with a search for lower electronic states, 3 runs (73 atoms): 58 to 106 s each on 16 vCPUs (AMD EPYC, Intel Xeon).", "RPBE single point in our DFT code, with a search for lower electronic states, 3 runs (73 atoms): 44 to 76 s each on 16 vCPUs (AMD EPYC, Intel Xeon).", "HSE06-D3(BJ) single point in our DFT code, with a search for lower electronic states (73 atoms): 17 s on one H200.", "ωB97M-V single point in our DFT code, with a search for lower electronic states (73 atoms): 44 s on one H200.", "rev-vdW-DF2 single points on 3 structures in our DFT code, with a search for lower electronic states (73 atoms): 272 s on 16 vCPUs (Intel Xeon).", "RPBE single points on 3 structures in our DFT code, with a search for lower electronic states (73 atoms): 203 s on 16 vCPUs (AMD EPYC).", "HSE06-D3(BJ) single points on 3 structures in our DFT code, with a search for lower electronic states (73 atoms): 50 s on one H200.", "ωB97M-V single points on 3 structures in our DFT code, with a search for lower electronic states (73 atoms): 143 s on one H200.", "r²SCAN+rVV10 force constants by finite differences in our DFT code, 10 runs (73 atoms): 426 to 1,039 s each on 16 vCPUs (AMD EPYC, Intel Xeon).", "HSE06-D3(BJ) single point in our DFT code, with a search for lower electronic states (73 atoms): 22 s on one H100.", "ωB97M-V single point in our DFT code, with a search for lower electronic states (73 atoms): 59 s on one H100.", "rev-vdW-DF2 single points on 5 structures in our DFT code, with a search for lower electronic states (73 atoms): 903 s on 16 vCPUs (Intel Xeon).", "RPBE single points on 5 structures in our DFT code, with a search for lower electronic states (73 atoms): 508 s on 16 vCPUs (Intel Xeon).", "HSE06-D3(BJ) single points on 5 structures in our DFT code, with a search for lower electronic states (73 atoms): 106 s on one H100.", "ωB97M-V single points on 5 structures in our DFT code, with a search for lower electronic states (73 atoms): 320 s on one H100.", "HSE06-D3(BJ) single point in our DFT code, with a search for lower electronic states (73 atoms): 942 s on 16 vCPUs (Intel Xeon).", "ωB97M-V single point in our DFT code, with a search for lower electronic states (73 atoms): 2,589 s on 16 vCPUs (Intel Xeon)."]}